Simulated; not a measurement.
{"film": "amorphous In₂O₃ (in cells of 150 atoms)", "defect": "one added H", "series": "Added H atoms in amorphous In₂O₃ (in cells of 150 atoms), from site to site", "method": "Plane-wave PAW DFT in our DFT code, at the one k-point (¼, ¼, ¼) and at the film's own fixed lattice. r²SCAN found the structures, with the middle of a smooth cutoff at 330 eV in the searches and then at 540 eV. HSE06, DD-PBE0 and HISS are single points at those structures, at 510 eV. DD-PBE0 has 1/ε∞ = 0.238 of exact exchange, by the film's calculated ε∞, and HISS is a double range-separated hybrid. An even number of electrons was relaxed without spin, and then tested for a lower magnetic state in r²SCAN, but in the hybrids only at saddles with a narrow gap. \"HSE06, relaxed\" is no single point, but has each structure converged again in HSE06. At each charge DFT relaxed starting structures about the site, and for a full shell that stayed there a learned potential proposed more. The lowest form at the site was taken, which needn't be the lowest in the cell. Where hops were searched, it then settled, step by step, into any lower minimum that it reaches with its electrons kept, either over less than 0.2 eV or, if that minimum is no hop away, by a way no higher than its lowest hop. Values are for the settled form unless they say otherwise. H was searched throughout one sphere, of radius 3.5 Å about an O, so its forms lie at different places. At +1 it's a hydroxyl. At −1 it was searched as H⁻ on metal, and separately as a hydroxyl beside two electrons that metals trap within 4.2 Å of the H, and a level takes the lower of those in each method unless it says otherwise. That second search mostly began by drawing two metals together as the O between them made way, or by making room for a lone pair on any Sn, Sb or Ge. It had no learned potential, hops or settling, so how fast its form arises is unknown, and charge 0 wasn't started from it. A hop moves an O or H by over 1.5 Å to another site, or changes what an H is bonded to. It keeps any trapped electrons at every minimum and saddle on its way, and in r²SCAN has a barrier back of at least 0.15 eV. Its barrier is r²SCAN's highest saddle over the start, with no zero-point energy or correction for images. Where it has several, those within 0.1 eV of that one were tested too, and some lower ones, as where its prefactor is large. Its rate adds the waiting time over any of them that lengthens the wait by a quarter or more in some method. An untested one may still be the slowest. A rate is along that one way, and counts no time in any minimum but the start. A hop's end may fall further. A single hop may be undone, so these aren't the activation energies of diffusion. Climbing-image nudged elastic bands (NEBs) ran towards the likeliest neighbouring minima. A saddle was sought at each hump, and any that converged was relaxed down both sides, until saddles, or NEBs with no hump, joined the two ends, or a few rounds had run. The lowest hops found are given, with each sort of end in turn. Rates are from harmonic transition-state theory with quantum modes and no thermal expansion, times Skodje and Truhlar's tunnelling factor for a parabolic barrier. A prefactor is one saddle's rate divided by exp(−barrier/kT), so it includes the zero-point energy, which the barrier leaves out. Every method's rate has r²SCAN's prefactor, in which any other mode within 15 cm⁻¹ of zero counts as 15. The modes are the whole cell's, at the lower cutoff. Structures and charges are r²SCAN's. A metal counts as bonded to O and to H within 2.65 and 2.45 Å for In. A bond to O is broken or made if it passes that by 0.15 Å on both sides. Coordinates are in Å from the O, the vacant site, the H or the middle of two H.", "film's_making": "The film is modelled by 6 cubic and periodic cells of 150 atoms, with no surface and no hydrogen of their own. They're fully oxidised (In at +3), so no cation dopes them, and they have no carriers. A learned potential cooled each from a melt, at 30 K/ps from 1,900 to 700 K, at no pressure. 6 more of this film's cells were dropped for beginning to crystallise. r²SCAN relaxed the cells to zero pressure, though a cube keeps a shear stress, mostly of 1 to 2 GPa, and aged them: it put a vacancy (neutral, and +2) or a proton at each O, or a hydride beside each metal atom, relaxed, undid that and relaxed again, and kept forms that were over 0.04 eV lower with no O–O or metal–metal bond. A wider search can still find lower ones. A sputtered or ALD film isn't made so, and its structure may differ.", "known_errors": "A random sample of defects was repeated, across some tens of amorphous oxides of In or Sn with various other cations. At the same structures, 55 r²SCAN barriers differed in VASP by 0.04 eV (root mean square; 5% of their mean). Against the RPA at the same structures, 227 barriers differed by 14% of their mean in r²SCAN, 8% in HSE06, 7% in DD-PBE0 and 18% in HISS (root mean squares). On average r²SCAN's were 7% lower, and HISS's 7% higher. The following tests are of the same methods in amorphous In–Ga–Zn oxides, and not in this film. At 34 sites r²SCAN's search was repeated with twice the effort and another seed. Of their 50 lowest barriers, 37 stayed within 0.05 eV. The rest moved by a median of 24%, and three several-fold, mostly as the defect began in another form. At the full cutoff and with opposite finite differences, 12 hops' r²SCAN prefactors moved by 0.08 of a decade (root mean square; 20%), but the harmonic approximation itself wasn't tested. Converged again in cells eight times as large, in r²SCAN at the lower cutoff, 61 barriers moved by 0.10 eV (root mean square; 12% of their mean), and most where the defect rearranges the film widely. Nine more had saddles whose filled level lay over r²SCAN's conduction edge or within 0.3 eV of it, and at least four of those ionised. Even with their electrons kept at the defect, the nine fell by 25% on average (17% in HSE06 at those structures), and two by over 75%. ", "lab_check": "Nothing that this method gives for defects in this film has been checked against measurements. Against six measured amorphous oxides with Sn or Mg, HSE06's gaps were on average 31% too narrow, and HISS's and DD-PBE0's 12 and 15% off (root mean squares). What follows is of the same method in oxides of In, Ga and Zn alone. We found no measurement of single hops in a film, or of H⁻'s, so only H⁺'s long-range diffusion was tested. For H⁺ in crystalline In₂O₃, HSE06's diffusivity at 450 °C was 6 times the measured one, within our bar of 30 times, but its activation energy was 44% (0.21 eV) too high, which misses our bar of 25%. In amorphous InGaZnO₄, HSE06's diffusivity (a geometric mean of eight cells) was off from four measured ones by a factor of 12 (from the logarithms' root mean square), within the bar of 30, being about 12 times too low at 100 °C and 19 times too high at 400. Its activation energy was 54% (0.44 eV) over the slope through those four, which misses the bar of 25%, and the other methods' were 46 to 68% over. The search was widened after the first comparison, in which HSE06 had a factor of 14 and 61%. The four are from one study, by way of a later paper's figure, of films rich in H whose ratio we took to be 1:1:1, and don't lie on one line: deuterium's slope up to 200 °C is 0.89 eV, and H's from 300 °C is 1.29. In crystalline ZnO, where we set no bar as measured slopes disagree, HSE06's diffusivity at 300 °C was about 85 times two measured ones, which traps may lower. Models of films' anneals and transistors' drift that were built on like calculations have missed their tests against measurements.", "cell": {"atoms": "In60 O90", "side_Å": 12.55, "film's_density_g/cm³": 7.01}, "site": "cell 3, site 67, an O that was chosen at random, apart from its cell's others", "charges": [{"charge": "+1", "start": {"hydrogen_is": "a hydroxyl", "hydrogen": [{"nearest_O_Å": 0.998, "next_O_Å": 1.73, "between_those_O_Å": 2.72, "nearest_O's_metals": "In at 2.15 Å (6 O), In at 2.23 Å (5 O), In at 2.24 Å (6 O)", "Bader_charge_e": 0.61}]}, "search": "28 relaxations at neighbouring places, 119 NEBs and 159 saddles", "hops": [{"hop": "the proton moves to another O", "saddles_on_the_way": 1, "H_moves_Å": [1.39], "film's_change": {"furthest_move": "O by 0.41 Å", "bonds_broken": "1 In–O"}, "saddle": {"its_unstable_mode_moves_most": "H", "hydrogen": [{"nearest_O_Å": 1.18, "next_O_Å": 1.29, "between_those_O_Å": 2.42, "nearest_O's_metals": "In at 2.15 Å (6 O), In at 2.16 Å (6 O), In at 2.30 Å (6 O)", "Bader_charge_e": 0.6}], "atoms_within_3.5_Å_of_the_moving_H_xyz": "H 0.00 0.00 0.00; O -1.05 0.53 0.12; O 1.27 -0.18 0.14; In 0.45 1.31 1.68; O -0.37 -0.79 -2.33; In -1.28 1.31 -1.89; O -0.48 -2.62 0.53; In 1.72 -0.22 -2.09; O 0.84 1.72 -2.04; In 1.60 -2.37 0.42; In -1.39 -2.38 -1.25; In -2.65 0.58 1.54; O 0.50 3.11 0.62; O -1.14 0.86 3.08", "imaginary_wavenumber_cm⁻¹": 1001}, "end": {"hydrogen_is": "a hydroxyl", "hydrogen": [{"nearest_O_Å": 0.991, "next_O_Å": 1.73, "between_those_O_Å": 2.64, "nearest_O's_metals": "In at 2.28 Å (6 O), In at 2.28 Å (6 O), In at 2.47 Å (6 O)", "Bader_charge_e": 0.6}]}, "end_over_the_start_eV": {"r²SCAN": 0.28, "HSE06": 0.24, "DD-PBE0": 0.24, "HISS": 0.19, "HSE06, relaxed": 0.25}, "barrier_eV": {"r²SCAN": 0.59, "HSE06": 0.58, "DD-PBE0": 0.59, "HISS": 0.6, "HSE06, relaxed": 0.59}, "barrier's_range_across_methods": {"eV": 0.01, "percent_of_their_mean": 2}, "zero-point_change_eV": -0.12, "rates": {"100 °C": {"prefactor_THz": 330.0, "log10_of_the_rate_per_second": {"r²SCAN": 6.5, "HSE06": 6.7, "DD-PBE0": 6.6, "HISS": 6.5, "HSE06, relaxed": 6.6}, "range_in_decades": 0.2, "H's_rate_over_D's": 4.7}, "250 °C": {"prefactor_THz": 95.0, "log10_of_the_rate_per_second": {"r²SCAN": 8.3, "HSE06": 8.4, "DD-PBE0": 8.3, "HISS": 8.2, "HSE06, relaxed": 8.3}, "range_in_decades": 0.1, "H's_rate_over_D's": 2.9}, "400 °C": {"prefactor_THz": 52.0, "log10_of_the_rate_per_second": {"r²SCAN": 9.3, "HSE06": 9.4, "DD-PBE0": 9.3, "HISS": 9.3, "HSE06, relaxed": 9.3}, "range_in_decades": 0.1, "H's_rate_over_D's": 2.3}}}, {"hop": "the proton moves to another O", "saddles_on_the_way": 3, "H_moves_Å": [1.53], "film's_change": {"furthest_move": "O by 1.81 Å", "move_over_0.5_Å": "8 O", "bonds_broken": "7 In–O", "bonds_made": "6 In–O"}, "saddle": {"its_unstable_mode_moves_most": "H", "hydrogen": [{"nearest_O_Å": 1.066, "next_O_Å": 1.48, "between_those_O_Å": 2.5, "nearest_O's_metals": "In at 2.07 Å (5 O), In at 2.22 Å (6 O), In at 2.27 Å (7 O)", "Bader_charge_e": 0.61}], "atoms_within_3.5_Å_of_the_moving_H_xyz": "H 0.00 0.00 0.00; O 0.15 -0.92 -0.51; O -0.24 0.96 1.10; In -0.62 -1.61 1.52; In 1.15 2.28 0.30; O -2.38 -0.58 0.91; In 2.35 -1.16 -0.68; O 1.87 -1.44 1.37; In -1.99 1.85 0.34; In -0.69 -1.17 -2.38; O 2.37 1.10 -1.01; O -0.50 2.59 -1.07; O 0.30 0.47 -3.39", "imaginary_wavenumber_cm⁻¹": 86}, "end": {"hydrogen_is": "a hydroxyl", "hydrogen": [{"nearest_O_Å": 0.984, "next_O_Å": 1.86, "between_those_O_Å": 2.85, "nearest_O's_metals": "In at 2.16 Å (6 O), In at 2.17 Å (6 O)", "Bader_charge_e": 0.57}]}, "end_over_the_start_eV": {"r²SCAN": 0.2, "HSE06": 0.14, "DD-PBE0": 0.15, "HISS": 0.12, "HSE06, relaxed": 0.12}, "barrier_eV": {"r²SCAN": 0.68, "HSE06": 0.67, "DD-PBE0": 0.67, "HISS": 0.74}, "barrier's_range_across_methods": {"eV": 0.07, "percent_of_their_mean": 10}, "zero-point_change_eV": -0.05, "rates": {"100 °C": {"prefactor_THz": 11.0, "log10_of_the_rate_per_second": {"r²SCAN": 3.9, "HSE06": 4.0, "DD-PBE0": 4.0, "HISS": 3.0}, "range_in_decades": 1.0, "H's_rate_over_D's": 1.6}, "250 °C": {"prefactor_THz": 7.3, "log10_of_the_rate_per_second": {"r²SCAN": 6.3, "HSE06": 6.4, "DD-PBE0": 6.4, "HISS": 5.7}, "range_in_decades": 0.7, "H's_rate_over_D's": 1.4}, "400 °C": {"prefactor_THz": 5.8, "log10_of_the_rate_per_second": {"r²SCAN": 7.7, "HSE06": 7.7, "DD-PBE0": 7.7, "HISS": 7.2}, "range_in_decades": 0.5, "H's_rate_over_D's": 1.3}}, "notes": ["At the saddle, a run in relaxed HSE06 failed."]}, {"hop": "the proton moves to another O", "saddles_on_the_way": 2, "H_moves_Å": [1.45], "film's_change": {"furthest_move": "In by 0.68 Å", "move_over_0.5_Å": "1 In", "bonds_broken": "2 In–O", "bonds_made": "1 In–O"}, "saddle": {"its_unstable_mode_moves_most": "H", "hydrogen": [{"nearest_O_Å": 1.226, "next_O_Å": 1.24, "between_those_O_Å": 2.44, "nearest_O's_metals": "In at 2.17 Å (5 O), In at 2.23 Å (6 O), In at 2.44 Å (6 O), In at 2.49 Å (6 O)", "Bader_charge_e": 0.6}], "atoms_within_3.5_Å_of_the_moving_H_xyz": "H 0.00 0.00 0.00; O 0.33 -0.52 -1.06; O -0.47 0.79 0.83; In -0.57 1.80 -1.09; In -0.67 -2.27 -0.24; O 2.44 0.18 1.02; O 0.27 -2.16 1.53; In 2.48 0.05 -1.15; O 1.57 2.01 -1.06; In 1.13 1.29 2.24; O -1.92 0.68 -2.25; In -1.98 0.82 2.39; O -2.75 -1.84 -0.41; In -0.69 -0.82 -3.25; In 2.38 -2.10 1.36", "imaginary_wavenumber_cm⁻¹": 1053}, "end": {"hydrogen_is": "a hydroxyl", "hydrogen": [{"nearest_O_Å": 1.002, "next_O_Å": 1.69, "between_those_O_Å": 2.67, "nearest_O's_metals": "In at 2.21 Å (5 O), In at 2.24 Å (6 O), In at 2.45 Å (6 O)", "Bader_charge_e": 0.59}]}, "end_over_the_start_eV": {"r²SCAN": 0.61, "HSE06": 0.45, "DD-PBE0": 0.47, "HISS": 0.3, "HSE06, relaxed": 0.44}, "barrier_eV": {"r²SCAN": 0.76, "HSE06": 0.65, "DD-PBE0": 0.67, "HISS": 0.57, "HSE06, relaxed": 0.64}, "barrier's_range_across_methods": {"eV": 0.2, "percent_of_their_mean": 30}, "zero-point_change_eV": -0.07, "rates": {"100 °C": {"prefactor_THz": 64.0, "log10_of_the_rate_per_second": {"r²SCAN": 3.5, "HSE06": 5.0, "DD-PBE0": 4.7, "HISS": 6.1, "HSE06, relaxed": 5.2}, "range_in_decades": 2.7, "H's_rate_over_D's": 4.1}, "250 °C": {"prefactor_THz": 24.0, "log10_of_the_rate_per_second": {"r²SCAN": 6.0, "HSE06": 7.1, "DD-PBE0": 6.9, "HISS": 7.9, "HSE06, relaxed": 7.2}, "range_in_decades": 1.9, "H's_rate_over_D's": 2.7}, "400 °C": {"prefactor_THz": 15.0, "log10_of_the_rate_per_second": {"r²SCAN": 7.5, "HSE06": 8.3, "DD-PBE0": 8.1, "HISS": 8.9, "HSE06, relaxed": 8.4}, "range_in_decades": 1.5, "H's_rate_over_D's": 2.2}}}], "notes": ["It also shifts to and from a neighbouring place, over less than 0.2 eV and with too low a barrier back to count as a hop."]}, {"charge": "−1", "start": {"hydrogen_is": "H on metal", "hydrogen": [{"nearest_O_Å": 2.475, "its_metals": "In at 1.87 Å (4 O), In at 2.00 Å (5 O), In at 2.45 Å (6 O)", "Bader_charge_e": -0.48}]}, "search": "22 relaxations at neighbouring places, 9 NEBs and 14 saddles", "ionising": "It can give electrons to the conduction band, as it becomes a hydroxyl. In r²SCAN the lowest such way found has its top 1.07 eV over the start. That is only an upper bound, and has no rate, since the band lies well over its true edge at this k-point.", "hops": [{"hop": "H moves among the metals", "saddles_on_the_way": 1, "H_moves_Å": [3.72], "film's_change": {"furthest_move": "O by 1.43 Å", "move_over_0.5_Å": "4 O", "bonds_broken": "1 In–O", "bonds_made": "3 In–O"}, "saddle": {"its_unstable_mode_moves_most": "H", "hydrogen": [{"nearest_O_Å": 2.042, "its_metals": "In at 1.79 Å (5 O), In at 1.87 Å (5 O)", "Bader_charge_e": -0.41}], "atoms_within_3.5_Å_of_the_moving_H_xyz": "H 0.00 0.00 0.00; In -1.55 -0.08 0.90; In 0.18 -0.92 -1.62; O 1.98 -0.11 -0.48; O 0.06 -0.43 2.24; O -1.85 0.07 -1.39; In 1.90 -1.16 1.38; In 1.93 1.99 0.17; O -2.04 2.04 0.56; O 0.88 0.47 -2.94; O 0.40 2.94 -0.95; In -1.63 2.28 -1.50; O -2.04 -2.18 1.11; O -0.80 -2.74 -1.74; O 1.41 -3.04 0.36; O 2.82 0.82 1.85", "imaginary_wavenumber_cm⁻¹": 250}, "end": {"hydrogen_is": "H on metal", "hydrogen": [{"nearest_O_Å": 2.472, "its_metals": "In at 1.90 Å (5 O), In at 2.33 Å (6 O), In at 2.34 Å (6 O)", "Bader_charge_e": -0.49}]}, "end_over_the_start_eV": {"r²SCAN": 0.26, "HSE06": 0.14, "DD-PBE0": 0.15, "HISS": 0.05, "HSE06, relaxed": 0.13}, "barrier_eV": {"r²SCAN": 0.88, "HSE06": 0.74, "DD-PBE0": 0.75, "HISS": 0.67, "HSE06, relaxed": 0.76}, "barrier's_range_across_methods": {"eV": 0.21, "percent_of_their_mean": 28}, "zero-point_change_eV": 0.02, "rates": {"100 °C": {"prefactor_THz": 1.6, "log10_of_the_rate_per_second": {"HSE06": 2.2, "DD-PBE0": 2.0, "HISS": 3.2, "HSE06, relaxed": 1.9}, "range_in_decades": 1.3, "H's_rate_over_D's": 1.1}, "250 °C": {"prefactor_THz": 2.1, "log10_of_the_rate_per_second": {"HSE06": 5.2, "DD-PBE0": 5.1, "HISS": 5.9, "HSE06, relaxed": 5.0}, "range_in_decades": 0.9, "H's_rate_over_D's": 1.1}, "400 °C": {"prefactor_THz": 2.3, "log10_of_the_rate_per_second": {"HSE06": 6.8, "DD-PBE0": 6.7, "HISS": 7.4, "HSE06, relaxed": 6.7}, "range_in_decades": 0.7, "H's_rate_over_D's": 1.2}}, "notes": ["At the saddle, in r²SCAN, the highest filled level lies over the conduction edge or within 0.3 eV of it, so in a larger cell the band may take its electrons."]}, {"hop": "H moves among the metals", "saddles_on_the_way": 1, "H_moves_Å": [3.07], "film's_change": {"furthest_move": "O by 1.62 Å", "move_over_0.5_Å": "5 O", "bonds_broken": "2 In–O", "bonds_made": "2 In–O"}, "saddle": {"its_unstable_mode_moves_most": "H", "hydrogen": [{"nearest_O_Å": 2.198, "its_metals": "In at 1.79 Å (4 O), In at 2.11 Å (5 O)", "Bader_charge_e": -0.44}], "atoms_within_3.5_Å_of_the_moving_H_xyz": "H 0.00 0.00 0.00; In 0.94 -1.51 0.11; In -1.91 0.82 -0.37; O -0.14 2.11 -0.59; O -0.38 -1.59 1.91; O 1.00 -1.19 -2.04; In 1.29 2.11 0.91; In 0.86 1.14 -2.32; O -1.16 0.56 -2.41; O 1.16 0.73 2.56; O -1.93 1.41 1.64; In -0.91 0.19 2.89; O -2.91 -1.14 -0.07; O 2.65 -1.57 1.19; In -1.73 -2.85 0.71", "imaginary_wavenumber_cm⁻¹": 134}, "end": {"hydrogen_is": "H on metal", "hydrogen": [{"nearest_O_Å": 2.204, "its_metals": "In at 1.91 Å (5 O), In at 2.01 Å (5 O), In at 2.07 Å (5 O)", "Bader_charge_e": -0.47}]}, "end_over_the_start_eV": {"r²SCAN": 0.35, "HSE06": 0.29, "DD-PBE0": 0.3, "HISS": 0.29, "HSE06, relaxed": 0.28}, "barrier_eV": {"r²SCAN": 1.12, "HSE06": 1.12, "DD-PBE0": 1.12, "HISS": 1.2, "HSE06, relaxed": 1.12}, "barrier's_range_across_methods": {"eV": 0.09, "percent_of_their_mean": 8}, "zero-point_change_eV": -0.04, "rates": {"100 °C": {"prefactor_THz": 46.0, "log10_of_the_rate_per_second": {"r²SCAN": -1.4, "HSE06": -1.5, "DD-PBE0": -1.4, "HISS": -2.6, "HSE06, relaxed": -1.4}, "range_in_decades": 1.2, "H's_rate_over_D's": 1.2}, "250 °C": {"prefactor_THz": 43.0, "log10_of_the_rate_per_second": {"r²SCAN": 2.9, "HSE06": 2.8, "DD-PBE0": 2.9, "HISS": 2.0, "HSE06, relaxed": 2.9}, "range_in_decades": 0.8, "H's_rate_over_D's": 1.1}, "400 °C": {"prefactor_THz": 42.0, "log10_of_the_rate_per_second": {"r²SCAN": 5.3, "HSE06": 5.2, "DD-PBE0": 5.3, "HISS": 4.6, "HSE06, relaxed": 5.3}, "range_in_decades": 0.7, "H's_rate_over_D's": 1.1}}}]}], "note_on_the_runs": "A run of rough relaxations has up to four, with the time of all and the steps of the longest.", "run_times": ["rough r²SCAN relaxations of a search, in our DFT code, 13 runs (151 atoms): 281 to 1,950 s each on 4 vCPUs (AMD EPYC, Intel Xeon).", "rough r²SCAN bands, with their saddles and descents, in our DFT code, 128 runs (151 atoms): 342 to 6,423 s each on 4 vCPUs (AMD EPYC, Intel Xeon).", "r²SCAN saddle search and single point, in our DFT code, 6 runs (151 atoms): 153 to 642 s each on 8 vCPUs (AMD EPYC, Intel Xeon).", "single points in HSE06, DD-PBE0, HISS, with the search for lower states, in our DFT code, 10 runs (151 atoms): 35 to 78 s each on one H100.", "HSE06 saddle search and single point, in our DFT code, 4 runs (151 atoms): 24 to 29 s each on one H100.", "r²SCAN relaxation and single point, in our DFT code, 5 runs (151 atoms): 171 to 259 s each on 8 vCPUs (AMD EPYC, Intel Xeon).", "HSE06 relaxation and single point, in our DFT code, 5 runs (151 atoms): 20 to 24 s each on one H100.", "the whole cell's rough r²SCAN force constants, by finite differences, in our DFT code, 7 runs (151 atoms): 148 to 168 s each on one H100."]}